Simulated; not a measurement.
{"formula": "LaNiO2", "space_group": "P4/mmm", "property": "the elastic constants, and the bulk, shear and Young's moduli", "method": {"name": "small strains, starting from the crystal as relaxed in r²SCAN+U (U = 2.4 eV on Ni)", "program": "our DFT code", "run_in": "r²SCAN+U", "as_run": ["Our DFT code strained the relaxed crystal, in r²SCAN+U."], "in_general": "The cell is strained slightly along each independent direction, its atoms are relaxed, and the elastic constants are read from the stresses, in the ground state's own method and magnetic order. The moduli are Hill's means for a dense polycrystal at 0 K. They say how a perfect crystal gives at first, and nothing of when it yields or breaks. Our DFT code, VASP or ABINIT gives the forces and stresses, and our own scripts fit the constants to them. Outside our DFT code they also relax the atoms, and they correct VASP's stress for its cutoff."}, "notes": ["Our DFT code strained the relaxed crystal, in r²SCAN+U."], "structure": {"cell": {"a": 3.984, "c": 3.339}, "sites": [["La", "1a", 0, 0, 0], ["Ni", "1d", 0.5, 0.5, 0.5], ["O", "2e", 0, 0.5, 0.5]], "relaxed_in": "r²SCAN+U (U = 2.4 eV on Ni)", "starting_structure": "a calculated one from the Materials Project"}, "values": {"bulk_modulus_in_GPa": 155, "shear_modulus_in_GPa": 72, "Young's_modulus_in_GPa": 187}, "notes_on_the_results": {"notes": ["Elastic constants in GPa (atoms relaxed under strains of about 2%, x along a and y in the plane of a and b): C₁₁ = 319, C₁₂ = 135, C₁₃ = 64.7, C₃₃ = 256, C₄₄ = 43.4, C₆₆ = 95.1.", "A polycrystal, by Hill's mean: bulk modulus 155 GPa, shear modulus 72.0 GPa, Young's modulus 187 GPa, Poisson's ratio 0.30."]}, "run_times": {"this_calculation": ["Our DFT code, r²SCAN+U relaxation in a fixed cell for the elastic constants, 5 runs (8 atoms, 2,880 k-points, spin-polarised, 1 step): 2.0 to 6.1 min each on 16 vCPUs (Intel Xeon), summing to 21 min."]}}